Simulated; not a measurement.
{"formula": "Ca6P3F", "space_group": "Cmc2_1", "property": "plasma frequency and Fermi velocity", "method": {"name": "r²SCAN+rVV10", "program": "The DFT code and BoltzTraP2 26.3.1", "known_error": "In our tests on 28 metals, its plasma frequencies missed the measured ones by 13% in the median and were mostly too high, most of all in the magnets Fe and FeSn, at 1.7 and 2.6 times the measured."}, "notes": ["BoltzTraP2 interpolated the bands from 200 irreducible k-points. The sums over the Fermi surface are at 300 K, without spin–orbit coupling. The plasma frequency is Drude's, unscreened. All electrons are taken to have one mean free path λ, which isn't calculated. Correlations that make electrons heavier are left out.", "These are the figures of the magnetic order that is given, and can change much with that order.", "The remaining notes are on the crystal's structure and ground state.", "r²SCAN+rVV10 can give a metal moments that are too large, or that the real one lacks, and can choose the wrong order."], "caution": "The crystal's structure or ground state is in some doubt; see the notes after the results.", "structure": {"cell": {"a": 11.148, "b": 13.777, "c": 6.712}, "sites": [["Ca", "4a", 0, 0.04, 0], ["Ca", "4a", 0, 0.2235, 0.4961], ["Ca", "8b", 0.1592, 0.2684, 0.0095], ["Ca", "8b", 0.1616, 0.4761, 0.5143], ["P", "4a", 0, 0.3895, 0.2281], ["P", "8b", 0.1762, 0.1062, 0.2953], ["F", "4a", 0, 0.1894, 0.8452]], "relaxed_in": "r²SCAN+rVV10", "starting_structure": "a calculated one from the Alexandria database"}, "values": {"plasma_frequency_eV": 1.53, "rms_fermi_velocity_1e5_m_per_s": 2.7, "resistivity_times_mean_free_path_1e-16_ohm_m2": 59.4, "lowest_plasma_frequency_eV": 1.19, "highest_plasma_frequency_eV": 1.93, "resistivity_times_mean_free_path_along_best_axis_1e-16_ohm_m2": 36.5, "resistivity_times_mean_free_path_along_worst_axis_1e-16_ohm_m2": 93.3, "spin_polarisation_of_current_percent": 68}, "ground_state": {"method": "r²SCAN+rVV10", "program": "dft", "energy_above_hull_meV_per_atom": 115, "magnetic_order": "ferromagnetic", "kind_of_order_is_decided_in_this_method": false}, "notes_on_the_results": {"notes": ["The plasma frequency is 1.93 eV along c, 1.36 along b and 1.19 along a, with a root mean square of 1.53.", "The resistivity times λ is 36.5 × 10⁻¹⁶ Ω m² along c, 80.2 along b and 93.3 along a, with a harmonic mean of 59.4.", "The mean plasma frequency is 1.40 eV for the majority spin and 0.61 eV for the minority spin, which add in squares. In these sums the two spins have 0.27 and 0.04 states per eV and atom, with root-mean-square velocities of 2.66 and 2.94 × 10⁵ m/s. With one relaxation time, the current's spin polarisation is 68%, in favour of the majority spin.", "The remaining notes are on the crystal's structure and ground state.", "The magnetic order is undecided, since a rougher run with opposed spins, which are slight within the atomic spheres, ended near or below parallel spins and wasn't followed up."]}, "run_times": {"this_property": ["r²SCAN+rVV10 single point with band energies, 5 runs (20 atoms, 192 k-points, spin-polarised): from 94 s (bands at 39 k-points) to 11 min (bands at 320 k-points) on 16 vCPUs, summing to 26 min.", "BoltzTraP2, band interpolation and Boltzmann transport, 3 runs (20 atoms, 13 bands): from 3 s (39 irreducible k-points) to 4 s (200 irreducible k-points) on 4 vCPUs (Intel Xeon), summing to 10 s.", "Together these used 6.9 vCPU-hours."]}}